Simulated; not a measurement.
{"formula": "Ti3CoAl3Ge2", "space_group": "P-62m", "property": "magnetic ground state among collinear orders", "method": {"name": "r²SCAN", "program": "dft", "known_error": "On metals of V to Ni other than oxides and halides in our tests, it told rightly whether a magnet has a net moment or is an antiferromagnet in 82 of 96, made strong magnets' net moments 14% too large on average, and gave moments to 13 of 22 that have no magnetic order. Its competing phases and elements may have used any of our builds. Put on one zero, their energies agreed within 0.13 meV per atom in nine of ten, but about one magnetic run in fifty ended in another state."}, "notes": ["The moments are spins alone, and a site's is that within a sphere whose radius is about 0.4 of its atom's shortest bond.", "The polarisation is averaged over about 0.1 eV.", "Moments that are too large can reverse the polarisation's sign, as they do in iron.", "r²SCAN puts the magnetic metals Cr, Fe and Co too low in energy beside many of their compounds, so one that has been made can seem unstable, most of all where that element is among its competing phases.", "In our tests r²SCAN made most magnetic metals' net moments too large, a few by over half. A weak moment can be several times too large, and even a large one may not be real."], "caution": "Some of these results are doubtful; see the notes after them.", "values": {"magnetic_order": "ferromagnetic", "kind_of_order_is_decided_in_this_method": true, "net_moment_μB_per_formula_unit": 2.01, "magnetisation_T": 0.17, "site_moments_μB": {"Ti": 0.34, "Co": 0.73}, "spin_polarisation_at_fermi_level_percent": 4, "list_of_orders": [{"order": "parallel spins", "energy_meV_per_magnetic_atom": 0}, {"order": "spins opposed in none of the Ti–Ti pairs at 3.70 Å and all of the Co–Ti pairs at 5.68 Å (0.2 μB on only 1/3 of the Ti)", "energy_meV_per_magnetic_atom": 31}, {"order": "spins opposed in half of the Ti–Ti pairs at 3.70 Å and none of the Co–Ti pairs at 5.68 Å", "energy_meV_per_magnetic_atom": 65}]}, "structure": {"cell": {"a": 6.502, "c": 3.701}, "sites": [["Ti", "3f", 0.3914, 0, 0], ["Co", "1a", 0, 0, 0], ["Al", "3g", 0.7608, 0, 0.5], ["Ge", "2d", "1/3", "2/3", 0.5]], "relaxed_in": "r²SCAN", "starting_structure": "a calculated one from the Alexandria database"}, "ground_state": {"method": "r²SCAN", "program": "dft", "energy_above_hull_meV_per_atom": 70}, "notes_on_the_results": {"notes": ["By their coarse meshes of k-points, the list's energies can be several meV off.", "This is the lowest state found from 11 collinear starts. The list's distances and energies, per Co, are from rougher runs with fewer k-points, on the structure relaxed from parallel spins. With the two compared states relaxed and with the full k-points, the best other state lies 32 meV per Co higher. The list leaves out the state without moments, which lies at +108."]}}